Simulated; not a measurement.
{"formula": "TlIn2NpBr6", "space_group": "R3", "property": "refractive index and optical absorption", "method": {"name": "r²SCAN+rVV10 by independent particles, moved to HSE06's gap, without excitons, local fields, phonons or spin–orbit coupling", "program": "dft", "known_error": "We have no test on magnets, and in our tests on 54 other crystals with direct gaps over 1.2 eV, it missed the refractive index measured below the gap by 3% on average."}, "notes": ["In a magnet one shift for all transitions is crude, and those within an ion's own shell, which colour many such crystals, are missing. With Tl and Np, spin–orbit coupling could lower the edge by anything from almost nothing to about 1.2 eV, and no value from this spectrum is corrected for that. If p, d or f levels of Tl and Np form a band edge, spin–orbit coupling mixes them, which can brighten a weak or forbidden transition, though not one that parity forbids, and can shrink the spread between polarisations. r²SCAN+rVV10 misplaces the f levels of Np, so the transitions from or to them are unreliable.", "Spin–orbit coupling, which is left out, splits a partly filled f shell, and may change the gap and this spectrum markedly.", "The onsets share the error of HSE06's gap. We have no test on such magnets, and in our tests on four magnetic dioxides of actinides HSE06 missed the measured gap by 0.3 eV on average.", "Coordinates of k are in the reciprocal axes of the conventional cell.", "The remaining notes are on the crystal's structure and ground state.", "A partly filled 5f shell has several states in r²SCAN, and a calculation can end in one that is up to 0.1 eV per atom above the lowest, with another gap and another ranking of the magnetic orders.", "The ground state's moments on neptunium are the spins alone, without the orbital moments that spin–orbit coupling brings. The real moments on neptunium, and their order, may be quite different, or they may vanish.", "r²SCAN puts the filled 5f levels of neptunium too high and the empty ones too low, so the real gap may be much wider than r²SCAN's, as it was by 1.5 to 2 eV in our tests of three dioxides.", "With spin–orbit coupling a gap in r²SCAN+rVV10 is usually too narrow, so it needn't be nearer the real one than the gap without.", "r²SCAN+rVV10 can choose the wrong magnetic order, or give one to a crystal that really has none."], "caution": "The crystal's structure or ground state is in some doubt; see the notes after the results.", "values": {"refractive_index_at_long_wavelengths": 2.03, "electronic_permittivity": 4.12, "refractive_index_at_589_nm": 2.1, "birefringence_at_long_wavelengths": 0.008, "birefringence_at_589_nm": 0.0, "abbe_number": 19, "onset_of_direct_absorption_at_1_per_μm_eV": 3.41, "onset_above_band_gap_eV": 0.25, "onset_of_direct_absorption_at_10_per_μm_eV": 4.44, "direct_absorption_at_589_nm_per_μm": 0, "efficiency_of_an_ideal_solar_cell_0.5_μm_thick_by_direct_absorption_percent": 1.2}, "structure": {"cell": {"a": 8.341, "c": 17.766}, "sites": [["Tl", "3a", 0, 0, 0], ["In", "3a", 0, 0, 0.2468], ["In", "3a", 0, 0, 0.7715], ["Np", "3a", 0, 0, 0.5341], ["Br", "9b", -0.0076, 0.7373, 0.6439], ["Br", "9b", 0.0686, 0.3302, 0.126]], "relaxed_in": "r²SCAN+rVV10", "starting_structure": "a calculated one from the Alexandria database"}, "ground_state": {"method": "r²SCAN+rVV10", "program": "dft", "energy_above_hull_meV_per_atom": 81, "magnetic_order": "ferromagnetic", "kind_of_order_is_decided_in_this_method": false}, "notes_on_the_results": {"notes": ["Every transition is moved up by 1.38 eV, which makes the least direct gap 3.30 eV, as in HSE06. The band gap in HSE06 is 3.17 eV, and without phonons nothing is absorbed between the two.", "The transition across r²SCAN+rVV10's least direct gap, at the zone-boundary point k = (0, 0, 1.5), is forbidden or nearly so: its Kane energy 2|p|²/m is under 0.01 eV. The first transition at that point whose mean Kane energy is 1 eV or more lies 1.16 eV higher.", "Some polarisation reaches 1 per μm at 3.30 eV, and at 3.54 eV all of them do, a spread of 0.24 eV. By axis, it is first reached at 3.54 eV across c and 3.30 eV along c. In between, the strongest absorption falls back to 0.40 per μm, at 3.37 eV.", "Up to 10 eV, the mean ε₂, smoothed by 0.1 eV, has a peak of 7.3 at 7.3 eV.", "Sunlight (AM1.5G) offers 1.2 mA/cm² above the band gap of 3.17 eV, of which a film 500 nm thick on a mirror, with no reflection at its front, absorbs 0.5 by direct transitions. With only the radiative loss of a perfect absorber with that gap, a film's efficiency would be 1.2%.", "The remaining notes are on the crystal's structure and ground state.", "The crystal's relaxation moved far from the starting structure.", "The magnetic order is undecided, since the lowest states are too close to rank with confidence. The spins lie 7.6 Å or more apart and hardly couple, so they would be paramagnetic at all but the lowest temperatures."]}, "run_times": {"this_property": ["HSE06 single point with band energies, 2 runs (10 atoms, 3×3×3 k-mesh, bands at 5 k-points, spin-polarised): 4.0 to 5.3 min each on 16 vCPUs (Intel Xeon).", "PBEsol+U single point, 2 runs (10 atoms, 9 k-points, spin-polarised): 15 s to 4.6 min each on 4 vCPUs (Intel Xeon).", "PBEsol+U search for the lowest filling of the orbitals (10 atoms, 9 k-points, spin-polarised, light settings): 3.5 min on 4 vCPUs (Intel Xeon).", "r²SCAN+rVV10 single point with independent-particle optics, 2 runs (10 atoms, 162 k-points, spin-polarised): 4.0 min (1 k-point for the optics, 33 empty bands) and 14 min (73 empty bands, k·p interpolation between the k-points) on 16 vCPUs (Intel Xeon).", "Together these used 7.8 vCPU-hours."]}}